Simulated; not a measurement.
{"formula": "NaBaBiHfO6", "space_group": "F-43m", "property": "band gap", "method": {"name": "HSE06, without phonons or spin–orbit coupling, but for the values that name the coupling", "program": "dft", "known_error": "In our tests on 150 semiconductors to which it gave 1 to 4 eV, HSE06 missed the measured gap by 0.3 eV on average, and was up to about 1 eV too narrow in ionic ones."}, "notes": ["The change that spin–orbit coupling makes to the gap is from HSE06 made self-consistent with it.", "In our tests on 16 gaps under 4 eV, HSE06 with the coupling was 0.2 eV narrower than measured on average, and it can be 1 eV narrower in an ionic crystal."], "values": {"band_gap_eV": 3.13, "gap_type": "indirect, but nearly direct", "valence_top_at": "Γ", "conduction_bottom_at": "X", "least_direct_gap_eV": 3.16, "least_direct_gap_at": "X", "band_gap_with_spin_orbit_eV": 3.18, "gap_type_with_spin_orbit": "indirect", "least_direct_gap_with_spin_orbit_eV": 3.21}, "structure": {"cell": {"a": 8.294}, "sites": [["Na", "4a", 0, 0, 0], ["Ba", "4b", 0.5, 0.5, 0.5], ["Bi", "4c", 0.25, 0.25, 0.25], ["Hf", "4d", 0.75, 0.75, 0.75], ["O", "24g", 0.5011, 0.25, 0.25]], "relaxed_in": "r²SCAN", "starting_structure": "a calculated one from the Alexandria database"}, "ground_state": {"method": "r²SCAN", "program": "dft", "energy_above_hull_meV_per_atom": 45, "band_gap_eV": 2.06, "band_gap_with_spin_orbit_eV": 2.09, "magnetic_order": "none"}, "run_times": {"this_property": ["HSE06 single point (10 atoms, 4×4×4 k-mesh): 17 s on 16 vCPUs (Intel Xeon).", "HSE06 single point with band energies (10 atoms, 3×3×3 k-mesh, bands at 1 k-point): 4 s on 16 vCPUs (AMD EPYC).", "HSE06+SOC single point with band energies (10 atoms, 3×3×3 k-mesh, bands at 1 k-point): 44 s on 16 vCPUs (Intel Xeon).", "Together these used 17 vCPU-minutes."]}}